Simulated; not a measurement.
{"material": "amorphous SiO₂/largely crystalline HfO₂ with an oxide layer of 50% Lu and 50% P", "family": "dipole layers between amorphous silica and largely crystalline hafnia", "design": {"dopant": "P", "codopant": "Lu", "share": 50}, "added_cations_1e14_per_cm2": {"Lu": 3.63, "P": 3.63}, "method": "Learned potentials made this structure. NEP89 quenched the two films, and PET-MAD relaxed them, and then, with every mass set to 25 u, melted the middle of the stack at 5000 K, held it at 3200 K for 4.5 ps, cooled it to 1400 K in 9 ps and then to 100 K, and relaxed it. r²SCAN at 500 eV (PAW, Γ point, dipole correction) then relaxed it for up to 12 steps, towards 0.12 eV/Å. Atoms tagged 0 stayed where the potentials put them, and those tagged 2 moved as one body. The undoped stacks' and crystalline oxides' values were calculated beforehand in the DFT code, with the same PAW files. A threshold shift is the vacuum step of a blank, which is the same stack with a layer of HfO₂, less this stack's. In trials with P alone, no chain of bonds joined the silica to the hafnia in 3 of 16 cells. The shift of such a cell is that of two separate faces with the oxide between them, and not of a bonded gate stack.", "check_against_measurements": "This method missed its check: for six elements, differences between mean shifts were 0.32 V off, where 0.25 was allowed and predicting no change gives 0.44. That supports a large change's direction, and not its size. The other quantities are unchecked. No measured shift was compared for Lu. No measured shift was compared for P.", "limits": "There is no silicon channel, gate metal or fixed charge, and the layer was put at the interface by hand. The potentials have no explicit long-range electrostatics. PET-MAD's energies favour large dipoles more than r²SCAN's do, so it probably exaggerates differences between layers. The slab's free faces can set its gap. The melt's height is fixed by an assumed volume for each oxide, which the added thickness mostly repeats.", "note": "This is one small glass. Its step scatters from glass to glass by 0.6 to 1.2 V, depending on the layer, so only the mean of many is a prediction. A state's shares are as the DFT code divides it among the atoms, and another division would give other shares.", "zero_of_the_shifts": "The blank only adds HfO₂ to HfO₂, which should shift nothing, yet its vacuum step lies 0.26 ± 0.05 V from that of the stack with no layer, for an unknown cause. So the zero of these shifts is unsure by about that much, and those from the blank were mostly more negative than the measured ones.", "threshold_shift_of_all_cells_V": {"mean": -0.295, "standard_error": 0.094, "cells": 126, "mean_from_the_stack_with_no_layer": -0.034}, "r2SCAN": {"vacuum_step_hafnia_less_silica_eV": -2.449, "slab_gap_eV": 3.663, "highest_filled_state_shares": {"O": 0.91, "Si": 0.03, "Hf": 0.0, "P": 0.0, "Lu": 0.05}, "lowest_empty_state_shares": {"O": 0.44, "Si": 0.0, "Hf": 0.56, "P": 0.0, "Lu": 0.0}, "threshold_shift_V": 1.154, "largest_force_left_eV_per_angstrom": 0.118, "dopants": {"Lu": {"effective_coordination_number": 4.46, "oxygen_bond_angstrom": 2.145, "share_of_its_oxygens_on_Si": 0.53, "share_of_its_oxygens_on_Hf": 0.37}, "P": {"effective_coordination_number": 3.97, "oxygen_bond_angstrom": 1.536, "share_of_its_oxygens_on_Si": 0.06, "share_of_its_oxygens_on_Hf": 0.69}}, "Si_O_Si_bridges": 41, "oxygens_on_one_Si": 14, "O_O_bonds": 0}, "structure_from_the_learned_potentials": {"cell_angstrom": [10.5, 10.5, 30.0], "elements": "O O Si O O O O Si O O O Si O O O Si O Si Si O O O O O O O Si O Si Si O O O Si O O Si O Si O Si O O O O Si O O Si O Si O O O O Si O O Si O O Si Si O O Si Si O Si Si O O O O Hf O O O O O O O O O Hf Hf O Hf Hf O O Hf O Hf O O O Hf O Hf Hf O O O O O O Hf Hf O O O Hf Hf O O Hf O Hf O O Hf O O O Hf O O O O Hf Hf O Hf O O O Hf O O O O Hf Hf P O Lu O O P Lu O O O O P O O Lu O O O P Lu O O O O", "tags": "100010011000011001001011001001101010111110011001111100111000010011110011221211122212221211122112112121212221221112121211222212211112221121112121111111111111111111111111", "positions_angstrom": [[6.336, 8.999, 10.176], [10.329, 9.98, 5.714], [3.38, 1.358, 6.418], [6.757, 5.049, 8.611], [0.961, 9.289, 9.996], [6.169, 8.656, 5.914], [4.841, 9.188, 8.097], [2.161, 9.443, 11.027], [7.132, 4.768, 12.841], [3.032, 5.545, 5.489], [8.821, 7.913, 5.79], [7.364, 7.682, 6.458], [7.902, 3.769, 6.642], [8.299, 7.257, 10.505], [5.342, 2.888, 12.612], [0.332, 0.782, 6.533], [10.494, 8.426, 7.823], [4.266, 2.051, 9.408], [10.331, 9.633, 8.912], [9.469, 2.91, 8.639], [9.481, 4.435, 11.071], [4.723, 3.605, 9.239], [5.55, 5.551, 10.967], [5.375, 0.864, 9.61], [10.488, 4.592, 6.934], [1.016, 7.548, 5.524], [10.223, 3.518, 9.988], [3.54, 8.05, 6.152], [9.413, 3.357, 7.078], [5.791, 5.762, 12.582], [9.665, 0.098, 12.13], [0.295, 0.471, 8.136], [3.49, 2.064, 10.849], [10.304, 8.426, 6.192], [4.554, 5.506, 13.506], [1.853, 0.997, 6.097], [0.351, 1.125, 11.939], [6.539, 7.175, 12.967], [3.956, 2.115, 12.408], [2.002, 6.518, 13.913], [1.661, 2.457, 14.224], [9.912, 2.078, 6.21], [6.963, 6.157, 6.154], [6.944, 3.332, 10.684], [0.911, 4.503, 9.398], [3.625, 4.202, 6.256], [1.872, 6.428, 7.655], [1.768, 0.261, 11.914], [7.734, 8.397, 9.56], [3.651, 9.513, 10.412], [5.998, 4.401, 9.882], [0.314, 2.173, 10.718], [3.558, 1.579, 8.024], [3.666, 2.724, 5.566], [7.847, 2.203, 13.123], [5.048, 9.764, 9.587], [4.065, 0.688, 13.149], [4.324, 0.111, 5.95], [2.386, 6.914, 6.171], [5.187, 4.408, 6.623], [7.48, 7.823, 8.057], [6.117, 8.317, 14.117], [4.714, 9.126, 6.495], [2.556, 3.998, 7.479], [1.495, 8.961, 14.17], [0.518, 4.49, 16.381], [6.917, 3.177, 12.321], [0.388, 2.006, 13.362], [6.7, 4.818, 7.0], [1.29, 4.928, 7.891], [2.855, 2.984, 13.274], [8.814, 9.636, 9.442], [6.394, 5.658, 24.446], [1.144, 8.412, 22.686], [2.182, 6.78, 18.164], [1.135, 5.684, 22.494], [1.238, 5.91, 16.567], [2.856, 4.854, 18.674], [8.92, 1.822, 17.288], [4.647, 8.413, 22.674], [4.646, 0.438, 22.489], [6.394, 0.407, 24.442], [5.298, 4.096, 18.434], [2.891, 5.659, 24.44], [9.896, 9.531, 22.983], [8.142, 1.694, 24.079], [2.916, 4.142, 20.957], [8.142, 6.943, 24.076], [1.165, 0.042, 19.974], [0.695, 5.901, 19.372], [3.435, 6.938, 20.041], [4.644, 1.696, 24.073], [4.642, 3.162, 22.684], [8.446, 2.568, 20.602], [10.004, 3.997, 20.901], [9.893, 8.096, 24.511], [2.066, 1.241, 15.221], [1.28, 3.934, 19.781], [6.391, 8.099, 24.498], [4.405, 5.113, 20.056], [4.643, 6.948, 24.068], [8.61, 9.956, 18.149], [6.391, 2.848, 24.507], [9.738, 1.145, 20.238], [1.139, 3.159, 22.683], [9.89, 5.654, 24.446], [8.149, 8.408, 22.686], [8.167, 10.114, 20.114], [9.889, 4.278, 22.976], [9.89, 2.846, 24.504], [7.533, 5.664, 17.661], [0.73, 3.526, 17.693], [7.626, 5.704, 19.734], [2.89, 4.28, 22.976], [7.144, 1.261, 19.978], [2.897, 8.098, 24.497], [4.576, 8.561, 20.328], [9.897, 0.406, 24.455], [8.117, 3.658, 17.118], [5.882, 6.734, 19.373], [2.891, 2.848, 24.503], [2.896, 9.531, 22.972], [8.149, 0.432, 22.498], [4.644, 5.683, 22.491], [8.887, 7.133, 20.147], [1.142, 1.695, 24.075], [2.898, 0.407, 24.44], [3.867, 6.512, 16.92], [6.399, 4.454, 20.834], [6.428, 9.226, 20.796], [5.823, 6.701, 17.148], [6.393, 4.28, 22.978], [8.14, 3.155, 22.683], [1.14, 6.945, 24.075], [1.726, 1.963, 19.579], [10.036, 9.351, 20.885], [8.141, 5.683, 22.494], [0.266, 7.338, 20.663], [8.342, 3.829, 19.059], [2.51, 8.617, 17.006], [1.139, 0.436, 22.494], [2.948, 9.623, 20.846], [6.4, 9.531, 22.972], [3.23, 10.0, 14.437], [3.566, 9.59, 17.475], [5.519, 4.886, 16.059], [8.545, 0.384, 13.815], [3.813, 3.137, 16.575], [4.506, 8.561, 14.09], [9.467, 0.375, 17.222], [2.135, 1.859, 17.357], [10.376, 7.369, 12.947], [2.964, 0.138, 18.435], [4.127, 10.359, 16.277], [1.447, 3.788, 15.185], [1.32, 7.701, 13.283], [9.486, 4.435, 15.93], [9.441, 10.453, 15.778], [3.286, 5.378, 15.096], [0.408, 0.372, 17.831], [6.412, 7.714, 15.628], [1.21, 8.401, 19.287], [5.188, 3.655, 16.964], [8.877, 6.132, 12.034], [2.125, 8.097, 11.971], [6.992, 9.597, 13.833], [6.357, 2.695, 16.694], [4.716, 8.875, 18.262]]}, "structure_after_r2SCAN": {"cell_angstrom": [10.5, 10.5, 30.0], "elements": "O O Si O O O O Si O O O Si O O O Si O Si Si O O O O O O O Si O Si Si O O O Si O O Si O Si O Si O O O O Si O O Si O Si O O O O Si O O Si O O Si Si O O Si Si O Si Si O O O O Hf O O O O O O O O O Hf Hf O Hf Hf O O Hf O Hf O O O Hf O Hf Hf O O O O O O Hf Hf O O O Hf Hf O O Hf O Hf O O Hf O O O Hf O O O O Hf Hf O Hf O O O Hf O O O O Hf Hf P O Lu O O P Lu O O O O P O O Lu O O O P Lu O O O O", "tags": "100010011000011001001011001001101010111110011001111100111000010011110011221211122212221211122112112121212221221112121211222212211112221121112121111111111111111111111111", "positions_angstrom": [[6.343, 8.996, 10.175], [10.329, 9.98, 5.714], [3.38, 1.358, 6.418], [6.757, 5.049, 8.611], [0.959, 9.283, 9.997], [6.169, 8.656, 5.914], [4.841, 9.188, 8.097], [2.177, 9.428, 11.002], [7.124, 4.778, 12.812], [3.032, 5.545, 5.489], [8.821, 7.913, 5.79], [7.364, 7.682, 6.458], [7.902, 3.769, 6.642], [8.314, 7.253, 10.478], [5.341, 2.902, 12.599], [0.332, 0.782, 6.533], [10.494, 8.426, 7.823], [4.277, 2.047, 9.393], [10.331, 9.633, 8.912], [9.469, 2.91, 8.639], [9.492, 4.362, 11.087], [4.723, 3.605, 9.239], [5.562, 5.567, 10.917], [5.399, 0.87, 9.594], [10.488, 4.592, 6.934], [1.016, 7.548, 5.524], [10.249, 3.497, 9.972], [3.54, 8.05, 6.152], [9.413, 3.357, 7.078], [5.809, 5.792, 12.516], [9.654, 0.11, 12.017], [0.295, 0.471, 8.136], [3.495, 2.046, 10.83], [10.304, 8.426, 6.192], [4.56, 5.553, 13.42], [1.853, 0.997, 6.097], [0.368, 1.107, 11.874], [6.564, 7.197, 12.894], [3.974, 2.104, 12.377], [1.965, 6.433, 13.82], [1.649, 2.416, 14.149], [9.912, 2.078, 6.21], [6.963, 6.157, 6.154], [6.939, 3.324, 10.67], [0.912, 4.514, 9.399], [3.625, 4.202, 6.256], [1.872, 6.428, 7.655], [1.779, 0.223, 11.935], [7.738, 8.403, 9.548], [3.66, 9.533, 10.394], [6.002, 4.394, 9.864], [0.399, 2.153, 10.658], [3.558, 1.579, 8.024], [3.666, 2.724, 5.566], [7.846, 2.233, 13.127], [5.064, 9.77, 9.576], [4.096, 0.681, 13.117], [4.324, 0.111, 5.95], [2.386, 6.914, 6.171], [5.187, 4.408, 6.623], [7.48, 7.823, 8.057], [6.118, 8.321, 14.04], [4.714, 9.126, 6.495], [2.556, 3.998, 7.479], [1.506, 8.887, 14.139], [0.513, 4.446, 16.302], [6.915, 3.187, 12.302], [0.365, 2.0, 13.291], [6.7, 4.818, 7.0], [1.29, 4.928, 7.891], [2.858, 2.969, 13.236], [8.809, 9.644, 9.425], [6.447, 5.589, 24.315], [1.197, 8.343, 22.554], [2.214, 6.74, 18.026], [1.189, 5.615, 22.363], [1.211, 5.874, 16.488], [2.894, 4.787, 18.542], [8.926, 1.761, 17.112], [4.701, 8.345, 22.542], [4.699, 0.37, 22.357], [6.447, 0.339, 24.31], [5.349, 4.032, 18.267], [2.944, 5.59, 24.309], [9.95, 9.463, 22.852], [8.195, 1.626, 23.947], [2.979, 4.073, 20.83], [8.196, 6.875, 23.944], [1.207, 0.009, 19.854], [0.765, 5.853, 19.28], [3.483, 6.871, 19.908], [4.697, 1.628, 23.941], [4.696, 3.093, 22.552], [8.458, 2.55, 20.451], [10.04, 3.943, 20.773], [9.947, 8.028, 24.379], [2.042, 1.188, 15.131], [1.325, 3.88, 19.682], [6.445, 8.03, 24.366], [4.439, 5.041, 19.889], [4.697, 6.88, 23.936], [8.636, 9.919, 18.042], [6.445, 2.78, 24.376], [9.753, 1.116, 20.126], [1.193, 3.091, 22.551], [9.944, 5.586, 24.315], [8.203, 8.34, 22.554], [8.199, 10.09, 19.998], [9.942, 4.21, 22.844], [9.943, 2.778, 24.372], [7.555, 5.6, 17.501], [0.734, 3.488, 17.612], [7.665, 5.65, 19.559], [2.943, 4.211, 22.844], [7.163, 1.226, 19.853], [2.95, 8.029, 24.366], [4.625, 8.493, 20.199], [9.95, 0.337, 24.323], [8.1, 3.589, 16.964], [5.912, 6.668, 19.227], [2.944, 2.779, 24.371], [2.95, 9.462, 22.84], [8.202, 0.364, 22.366], [4.698, 5.615, 22.359], [8.926, 7.074, 19.976], [1.195, 1.626, 23.943], [2.951, 0.338, 24.308], [3.88, 6.448, 16.791], [6.479, 4.378, 20.692], [6.478, 9.161, 20.673], [5.833, 6.617, 17.004], [6.447, 4.211, 22.846], [8.193, 3.086, 22.552], [1.194, 6.877, 23.943], [1.757, 1.914, 19.48], [10.074, 9.306, 20.754], [8.194, 5.614, 22.362], [0.296, 7.298, 20.519], [8.404, 3.781, 18.887], [2.555, 8.579, 16.876], [1.192, 0.368, 22.362], [2.995, 9.551, 20.718], [6.453, 9.462, 22.841], [3.225, 9.97, 14.353], [3.586, 9.57, 17.361], [5.534, 4.815, 15.9], [8.559, 0.378, 13.732], [3.823, 3.08, 16.434], [4.506, 8.544, 14.006], [9.491, 0.317, 17.098], [2.15, 1.826, 17.244], [10.385, 7.376, 12.863], [2.956, 0.099, 18.319], [4.148, 10.354, 16.178], [1.438, 3.729, 15.124], [1.331, 7.66, 13.219], [9.491, 4.377, 15.818], [9.482, 10.352, 15.671], [3.28, 5.288, 14.964], [0.423, 0.349, 17.717], [6.42, 7.679, 15.53], [1.245, 8.352, 19.155], [5.207, 3.583, 16.798], [8.891, 6.104, 11.991], [2.169, 8.071, 11.934], [6.974, 9.622, 13.801], [6.352, 2.604, 16.515], [4.727, 8.86, 18.16]]}, "run_times": ["melt and quench of 2 cells with the learned potential PET-MAD, 64 runs (168 atoms): 2,691 to 5,800 s each on 4 vCPUs (AMD EPYC, Intel Xeon).", "r²SCAN relaxation, 128 runs (168 atoms): 142 to 1,393 s each on 16 vCPUs (AMD EPYC, Intel Xeon).", "HSE06 single point, 4 runs (168 atoms): 432 to 876 s each on 16 vCPUs (AMD EPYC, Intel Xeon)."]}